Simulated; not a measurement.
{"material": "amorphous SiO₂/largely crystalline HfO₂ with an oxide layer of 50% Tb and 50% Ti", "family": "dipole layers between amorphous silica and largely crystalline hafnia", "design": {"dopant": "Tb", "codopant": "Ti", "share": 50}, "added_cations_1e14_per_cm2": {"Tb": 3.63, "Ti": 3.63}, "method": "Learned potentials made this structure. NEP89 quenched the two films, and PET-MAD relaxed them, and then, with every mass set to 25 u, melted the middle of the stack at 5000 K, held it at 3200 K for 4.5 ps, cooled it to 1400 K in 9 ps and then to 100 K, and relaxed it. r²SCAN in our DFT code at 500 eV (PAW, Γ point, dipole correction) then relaxed it for up to 12 steps, towards 0.12 eV/Å. Atoms tagged 0 stayed where the potentials put them, and those tagged 2 moved as one body. The undoped stacks' and crystalline oxides' values were calculated beforehand in our DFT code, with the same PAW files. A threshold shift is the vacuum step of a blank, which is the same stack with a layer of HfO₂, less this stack's. The learned potential is poor for open 4f shells, so it melted Y in place of Tb, and only the DFT relaxation tells the two apart. There Tb is trivalent, with its 4f electrons held in the core, so their levels are left out of the gap.", "check_against_measurements": "This method missed its check: for six elements, differences between mean shifts were 0.32 V off, where 0.25 was allowed and predicting no change gives 0.44. That supports a large change's direction, and not its size. The other quantities are unchecked. No measured shift was compared for Tb. Measured with Ti alone, in other stacks: about +0.25 V for 1 nm of its oxide (Maeng et al., Applied Physics Letters 96, 082905, 2010).", "limits": "There is no silicon channel, gate metal or fixed charge, and the layer was put at the interface by hand. The potentials have no explicit long-range electrostatics. PET-MAD's energies favour large dipoles more than r²SCAN's do, so it probably exaggerates differences between layers. The slab's free faces can set its gap. The melt's height is fixed by an assumed volume for each oxide, which the added thickness mostly repeats.", "note": "This is one small glass. Its step scatters from glass to glass by 0.6 to 1.2 V, depending on the layer, so only the mean of many is a prediction. A state's shares are as our DFT code divides it among the atoms, and another division would give other shares.", "caution": "Some of these results are doubtful; see the notes after them.", "zero_of_the_shifts": "The blank only adds HfO₂ to HfO₂, which should shift nothing, yet its vacuum step lies 0.26 ± 0.05 V from that of the stack with no layer, for an unknown cause. So the zero of these shifts is unsure by about that much, and those from the blank were mostly more negative than the measured ones. This layer's mean shift is negative from the blank and positive from the stack with no layer, so the calculation doesn't show which way it moves a threshold.", "threshold_shift_of_all_cells_V": {"mean": -0.234, "standard_error": 0.068, "cells": 128, "mean_from_the_stack_with_no_layer": 0.031}, "r2SCAN": {"vacuum_step_hafnia_less_silica_eV": -0.971, "slab_gap_eV": 2.936, "highest_filled_state_shares": {"Si": 0.0, "O": 0.95, "Hf": 0.05, "Tb": 0.0, "Ti": 0.0}, "lowest_empty_state_shares": {"Si": 0.01, "O": 0.21, "Hf": 0.01, "Tb": 0.02, "Ti": 0.76}, "threshold_shift_V": -0.448, "largest_force_left_eV_per_angstrom": 0.635, "dopants": {"Tb": {"effective_coordination_number": 5.29, "oxygen_bond_angstrom": 2.277, "share_of_its_oxygens_on_Si": 0.44, "share_of_its_oxygens_on_Hf": 0.56}, "Ti": {"effective_coordination_number": 4.22, "oxygen_bond_angstrom": 1.88, "share_of_its_oxygens_on_Si": 0.35, "share_of_its_oxygens_on_Hf": 0.59}}, "Si_O_Si_bridges": 39, "oxygens_on_one_Si": 18, "O_O_bonds": 0}, "structure_from_the_learned_potentials": {"cell_angstrom": [10.5, 10.5, 29.0], "elements": "Si O O Si Si Si Si O O Si Si O Si O O O O O O Si O O Si O O O O Si O Si O Si O O O O O O Si O O O Si O Si O Si Si O Si O Si Si O O Si O O O O O O O Si O Si O O O O O O O O O Hf Hf Hf O O O Hf O Hf O Hf O Hf Hf Hf O O O Hf O O Hf Hf O O Hf Hf O O O Hf O O Hf O O Hf O O O O O Hf Hf O O Hf O O Hf O O Hf Hf O O O O O O O O O O O Hf O O O O Tb Ti Ti O O O O O Tb Tb O O Ti O Tb O Ti O O O O", "tags": "0001100000110101011101100110010111110111010011111000110111100100101010101212122222122221221121121121212111221112112121221122122221112112112111221111111111111111111111", "positions_angstrom": [[0.76, 0.581, 5.871], [4.452, 4.374, 8.036], [8.65, 3.185, 6.76], [6.726, 10.45, 14.122], [9.008, 3.483, 10.201], [4.683, 7.5, 6.57], [5.706, 1.906, 5.963], [0.191, 9.733, 6.577], [2.17, 0.05, 5.218], [8.631, 1.666, 6.17], [6.295, 6.97, 10.513], [2.808, 8.2, 10.482], [9.533, 9.768, 7.72], [10.166, 3.056, 14.018], [4.379, 6.017, 5.957], [7.436, 3.706, 10.68], [1.183, 1.844, 6.796], [10.048, 0.654, 11.873], [5.37, 4.096, 12.763], [9.438, 0.462, 10.362], [5.341, 3.475, 5.698], [5.596, 10.397, 9.655], [6.755, 4.425, 11.987], [3.704, 10.429, 7.473], [3.813, 7.754, 7.926], [1.737, 1.995, 11.015], [9.895, 3.773, 11.582], [9.352, 4.511, 7.363], [2.787, 3.875, 6.06], [9.699, 6.22, 14.994], [4.206, 8.718, 5.58], [0.13, 0.11, 16.941], [10.176, 10.065, 9.211], [9.445, 7.767, 17.619], [2.373, 3.373, 13.195], [6.806, 6.001, 11.692], [7.197, 1.58, 5.42], [2.658, 6.225, 12.139], [3.198, 4.388, 9.102], [4.82, 6.543, 10.057], [8.646, 0.603, 7.413], [3.608, 3.816, 10.577], [1.56, 3.396, 7.007], [2.054, 3.38, 8.552], [3.465, 7.178, 9.409], [9.939, 5.702, 13.443], [9.477, 4.206, 13.118], [3.328, 2.166, 10.716], [7.826, 4.087, 13.218], [7.62, 7.162, 7.719], [9.89, 1.242, 5.177], [4.726, 0.668, 8.503], [6.505, 9.986, 10.964], [6.242, 8.417, 11.163], [8.622, 8.436, 7.716], [2.396, 7.847, 12.061], [7.277, 6.833, 9.253], [3.673, 1.565, 9.289], [8.94, 4.975, 15.705], [9.582, 4.357, 8.96], [0.354, 4.46, 6.728], [0.925, 8.325, 12.459], [4.675, 0.869, 5.243], [4.265, 4.461, 6.412], [9.223, 1.959, 9.793], [3.661, 10.243, 5.848], [2.54, 5.864, 9.188], [8.454, 5.859, 7.134], [0.637, 6.46, 15.694], [5.608, 1.663, 7.58], [4.259, 1.505, 11.802], [6.298, 7.531, 6.832], [2.482, 4.519, 19.677], [6.629, 1.525, 23.82], [7.599, 0.632, 19.589], [5.191, 1.524, 22.295], [4.044, 8.699, 14.977], [10.447, 5.019, 22.29], [6.304, 10.273, 22.008], [9.074, 5.018, 23.759], [3.778, 6.779, 21.815], [10.441, 1.523, 22.292], [6.617, 7.932, 17.332], [5.189, 8.525, 22.3], [3.776, 10.277, 21.812], [7.777, 10.272, 23.392], [9.036, 3.264, 21.807], [2.932, 6.546, 19.806], [7.779, 6.772, 23.393], [7.78, 3.269, 23.39], [9.376, 2.895, 18.343], [0.962, 10.121, 18.276], [3.818, 8.529, 23.772], [9.894, 3.255, 16.405], [7.785, 6.019, 19.098], [9.029, 6.774, 21.808], [2.833, 10.448, 19.814], [9.457, 10.38, 19.654], [1.377, 8.524, 23.82], [10.361, 4.934, 20.182], [2.527, 6.774, 23.397], [0.801, 3.31, 19.349], [6.312, 3.272, 21.999], [10.424, 1.469, 20.194], [1.503, 0.821, 13.583], [4.189, 3.267, 19.693], [1.063, 3.271, 22.0], [6.635, 5.02, 23.82], [4.631, 1.296, 16.741], [5.498, 8.826, 20.027], [4.335, 2.966, 15.416], [2.528, 3.272, 23.394], [6.444, 0.036, 12.501], [2.862, 7.94, 16.288], [1.056, 6.774, 22.006], [10.005, 8.543, 20.209], [1.054, 10.275, 22.006], [9.557, 6.668, 19.512], [2.524, 10.275, 23.396], [9.07, 8.524, 23.763], [7.86, 2.63, 16.352], [8.113, 8.746, 16.397], [3.82, 1.524, 23.769], [3.785, 3.27, 21.811], [6.013, 6.232, 18.277], [6.304, 6.775, 22.009], [1.383, 5.021, 23.82], [10.441, 8.524, 22.292], [5.196, 5.021, 22.296], [1.114, 6.71, 18.718], [6.355, 0.64, 17.49], [4.049, 10.451, 18.246], [9.026, 10.274, 21.806], [4.986, 5.159, 20.108], [4.911, 1.297, 20.2], [6.63, 8.523, 23.823], [2.351, 1.939, 19.763], [3.708, 5.551, 14.554], [1.377, 1.527, 23.821], [5.732, 5.088, 16.7], [1.05, 7.814, 17.079], [8.831, 7.584, 14.909], [3.823, 5.023, 23.765], [9.07, 1.518, 23.765], [9.064, 10.442, 17.51], [6.449, 3.746, 15.154], [7.581, 2.136, 18.176], [5.834, 10.397, 19.304], [3.639, 0.074, 15.442], [6.042, 9.122, 14.856], [8.02, 10.22, 10.511], [5.973, 1.28, 14.705], [6.312, 3.118, 18.774], [3.343, 4.723, 16.606], [3.699, 1.599, 13.79], [3.832, 2.844, 17.782], [3.919, 6.405, 18.123], [0.858, 2.107, 12.588], [0.378, 1.498, 16.246], [10.353, 9.705, 13.624], [0.296, 9.414, 15.842], [3.479, 4.846, 12.973], [2.556, 8.519, 19.99], [3.433, 8.558, 13.135], [1.065, 3.916, 17.37], [8.276, 10.21, 14.574]]}, "structure_after_r2SCAN": {"cell_angstrom": [10.5, 10.5, 29.0], "elements": "Si O O Si Si Si Si O O Si Si O Si O O O O O O Si O O Si O O O O Si O Si O Si O O O O O O Si O O O Si O Si O Si Si O Si O Si Si O O Si O O O O O O O Si O Si O O O O O O O O O Hf Hf Hf O O O Hf O Hf O Hf O Hf Hf Hf O O O Hf O O Hf Hf O O Hf Hf O O O Hf O O Hf O O Hf O O O O O Hf Hf O O Hf O O Hf O O Hf Hf O O O O O O O O O O O Hf O O O O Tb Ti Ti O O O O O Tb Tb O O Ti O Tb O Ti O O O O", "tags": "0001100000110101011101100110010111110111010011111000110111100100101010101212122222122221221121121121212111221112112121221122122221112112112111221111111111111111111111", "positions_angstrom": [[0.76, 0.581, 5.871], [4.452, 4.374, 8.036], [8.65, 3.185, 6.76], [6.784, 10.271, 14.002], [8.995, 3.458, 10.167], [4.683, 7.5, 6.57], [5.706, 1.906, 5.963], [0.191, 9.733, 6.577], [2.17, 0.05, 5.218], [8.631, 1.666, 6.17], [6.302, 6.935, 10.506], [2.855, 8.155, 10.476], [9.533, 9.768, 7.72], [10.249, 2.992, 13.927], [4.379, 6.017, 5.957], [7.431, 3.701, 10.635], [1.183, 1.844, 6.796], [10.037, 0.611, 11.806], [5.424, 4.04, 12.744], [9.417, 0.435, 10.309], [5.341, 3.475, 5.698], [5.602, 10.366, 9.611], [6.785, 4.401, 11.969], [3.704, 10.429, 7.473], [3.813, 7.754, 7.926], [1.75, 1.978, 10.958], [9.916, 3.735, 11.513], [9.352, 4.511, 7.363], [2.787, 3.875, 6.06], [9.763, 6.12, 14.971], [4.206, 8.718, 5.58], [0.459, -0.022, 16.641], [10.214, 10.067, 9.183], [9.573, 7.934, 17.709], [2.399, 3.267, 13.195], [6.83, 5.983, 11.69], [7.197, 1.58, 5.42], [2.729, 6.122, 12.112], [3.203, 4.372, 9.106], [4.847, 6.484, 10.014], [8.646, 0.603, 7.413], [3.632, 3.794, 10.572], [1.56, 3.396, 7.007], [2.054, 3.38, 8.552], [3.488, 7.141, 9.395], [10.006, 5.636, 13.405], [9.543, 4.154, 13.05], [3.349, 2.151, 10.722], [7.895, 4.045, 13.162], [7.62, 7.162, 7.719], [9.89, 1.242, 5.177], [4.726, 0.668, 8.503], [6.518, 9.941, 10.896], [6.213, 8.387, 11.141], [8.622, 8.436, 7.716], [2.386, 7.722, 12.012], [7.297, 6.833, 9.253], [3.692, 1.57, 9.289], [9.1, 4.807, 15.678], [9.582, 4.357, 8.96], [0.354, 4.46, 6.728], [0.873, 8.113, 12.29], [4.675, 0.869, 5.243], [4.265, 4.461, 6.412], [9.16, 1.93, 9.755], [3.661, 10.243, 5.848], [2.542, 5.846, 9.175], [8.454, 5.859, 7.134], [0.685, 6.413, 15.652], [5.608, 1.663, 7.58], [4.259, 1.464, 11.808], [6.298, 7.531, 6.832], [2.803, 4.109, 19.531], [7.026, 1.063, 23.588], [7.938, 0.03, 19.26], [5.588, 1.062, 22.062], [4.082, 8.533, 14.913], [10.844, 4.558, 22.058], [6.701, 9.811, 21.775], [9.471, 4.556, 23.526], [4.175, 6.318, 21.583], [10.838, 1.062, 22.059], [6.762, 7.644, 17.243], [5.586, 8.063, 22.068], [4.173, 9.815, 21.58], [8.174, 9.81, 23.16], [9.433, 2.802, 21.575], [2.978, 6.23, 19.686], [8.177, 6.31, 23.16], [8.177, 2.807, 23.158], [9.608, 2.534, 18.091], [1.215, 9.816, 17.968], [4.215, 8.067, 23.54], [10.211, 3.102, 16.196], [8.089, 5.686, 18.847], [9.427, 6.312, 21.575], [3.269, 10.094, 19.659], [9.847, 9.865, 19.338], [1.774, 8.062, 23.587], [10.689, 4.521, 19.965], [2.924, 6.312, 23.164], [1.108, 2.887, 19.165], [6.71, 2.81, 21.767], [10.714, 1.017, 19.924], [1.516, 0.673, 13.445], [4.493, 2.816, 19.469], [1.46, 2.81, 21.767], [7.032, 4.558, 23.588], [5.003, 1.073, 16.66], [5.829, 8.329, 19.818], [4.518, 2.822, 15.329], [2.926, 2.81, 23.161], [6.498, 0.038, 12.407], [3.052, 7.71, 16.325], [1.453, 6.312, 21.774], [10.453, 8.103, 20.052], [1.451, 9.813, 21.774], [9.824, 6.28, 19.387], [2.922, 9.813, 23.164], [9.467, 8.062, 23.53], [8.299, 2.207, 15.952], [8.144, 8.689, 16.37], [4.217, 1.062, 23.536], [4.182, 2.808, 21.579], [6.228, 5.938, 18.216], [6.702, 6.313, 21.776], [1.78, 4.559, 23.587], [10.838, 8.063, 22.06], [5.593, 4.559, 22.063], [1.271, 6.353, 18.484], [6.813, -0.111, 17.046], [4.472, 10.09, 18.046], [9.423, 9.813, 21.573], [5.543, 4.512, 19.844], [5.313, 0.842, 19.971], [7.027, 8.061, 23.59], [2.661, 1.486, 19.655], [3.761, 5.444, 14.542], [1.774, 1.065, 23.589], [5.922, 4.822, 16.646], [1.229, 7.727, 17.03], [8.851, 7.446, 14.93], [4.22, 4.561, 23.532], [9.467, 1.057, 23.533], [9.391, 10.464, 17.209], [6.633, 3.478, 15.098], [8.044, 1.499, 17.628], [6.198, 9.853, 18.991], [3.78, -0.1, 15.428], [6.039, 8.924, 14.59], [8.034, 10.122, 10.414], [6.103, 1.101, 14.679], [6.388, 2.203, 17.88], [3.51, 4.481, 16.58], [3.671, 1.458, 13.821], [3.864, 2.46, 17.623], [4.151, 6.09, 18.169], [0.867, 1.999, 12.52], [0.796, 1.385, 16.022], [10.366, 9.527, 13.471], [0.566, 9.256, 15.578], [3.522, 4.735, 12.971], [2.803, 8.19, 19.726], [3.333, 8.48, 13.127], [1.311, 3.699, 17.255], [8.326, 10.015, 14.425]]}, "notes_on_the_results": {"known_limit": "Where our DFT code holds a lanthanide's 4f shell in the core, it uses pslibrary's PAW files with an added f projector. That projector was set by agreement with VASP, so a repeat in VASP isn't wholly independent. "}, "run_times": ["melt and quench of 2 cells with the learned potential PET-MAD, 64 runs (166 atoms): 2,041 to 7,983 s each on 4 vCPUs (AMD EPYC, Intel Xeon).", "r²SCAN relaxation in our DFT code, 128 runs (166 atoms): 125 to 1,268 s each on 16 vCPUs (AMD EPYC, Intel Xeon).", "HSE06 single point in our DFT code, 4 runs (166 atoms): 578 to 921 s each on 16 vCPUs (AMD EPYC, Intel Xeon)."]}